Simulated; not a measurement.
{"material": "amorphous Al₂Ti₂O₇ on Si", "family": "amorphous insulators on silicon, germanium and other cubic channels", "design": {"channel": "Si", "host": "Ti", "guest": "Al", "share": 0.5, "nitrogen": 0}, "what": "one cell of amorphous Al₂Ti₂O₇", "formula": "Al20Ti20O70", "method": "Quenched from the melt with the learned potential PET-MAD, which also gave the vibrations, and relaxed with its cell in r²SCAN (our DFT code). The gap with vibrations is from one snapshot, so its difference from the gap at rest is noisy. A gap is at Γ. It passes over one filled level for every 20 anions, and up to as many empty ones that are spread over fewer than ten atoms. The optical permittivity is from r²SCAN in VASP.", "check_against_measurements": {"summary": "This method failed its check, against internal photoemission from one group on 12 channels and photoemission from seven groups on silicon. Between channels, a change in the insulator's conduction edge over the channel's valence edge was 0.68 eV off (root mean square), where 0.5 was allowed and predicting no change gives 0.70. A change of insulator was 0.69 eV off for electrons, against 0.64, and 0.87 for holes, against 0.92. Without silica, both were about twice as far off as predicting no change. Against internal photoemission, the conduction edges of insulators other than silica lay 0.5 eV too low on silicon, on average, and 0.5 eV too high on germanium. Barriers for holes were 0.7 eV too high on average, and Al₂O₃'s and HfO₂'s on silicon 0.9 to 2.3 eV too high. Nine of the alloy channels weren't compared, SiGe among them. The channel's gap, which the barrier for electrons subtracts, is unchecked, as are the density, the permittivity and the bonds.", "properties": {}}, "caveats": ["By our own rule, a cell is partly crystallised if its cations' strongest Bragg peak is over half a perfect crystal's. Glassy ones have 0.15 to 0.4 of it, and some lie between.", "The hybrid's gaps of these glasses can miss those of real films by about 2 eV either way. Silica's is 9.9 eV against a measured 8.9 (Afanas'ev and Stesmans, 2000)."], "quench_ps": 14.1, "partly_crystallised": false, "density_g_cm3": 3.017, "optical_permittivity_zz": 3.559, "gap_ev": {"r2scan": 3.486, "hse06": 4.776, "dielectric_dependent_pbe0": 5.859, "dielectric_dependent_pbe0_with_vibrations": 5.558}, "cations": {"Al": {"anions_around": 4.35, "median_bond_angstrom": 1.788}, "Ti": {"anions_around": 5.3, "median_bond_angstrom": 1.928}}, "largest_force_left_ev_angstrom": 0.049, "structure_from_learned_potential": {"lattice_angstrom": [[11.378, 0.0, 0.0], [0.0, 11.378, 0.0], [0.0, 0.0, 11.378]], "sites_fractional": [["O", 0.6666, 0.4795, 0.2765], ["O", 0.1883, 0.2849, 0.9279], ["O", 0.2504, 0.227, 0.498], ["O", 0.1382, 0.9644, 0.2094], ["O", 0.1094, 0.7554, 0.9489], ["Al", 0.8725, 0.0219, 0.9], ["O", 0.7512, 0.7731, 0.6687], ["O", 0.9944, 0.7506, 0.1643], ["O", 0.3523, 0.951, 0.6171], ["Ti", 0.9959, 0.9286, 0.182], ["O", 0.3468, 0.7701, 0.0503], ["Al", 0.3144, 0.5114, 0.1336], ["O", 0.0108, 0.2118, 0.0846], ["O", 0.9281, 0.5373, 0.1498], ["Al", 0.6899, 0.9843, 0.0431], ["O", 0.7645, 0.8629, 0.1351], ["Al", 0.387, 0.8914, 0.7589], ["Ti", 0.3126, 0.6171, 0.3973], ["Al", 0.2576, 0.0766, 0.5707], ["Ti", 0.177, 0.3325, 0.3696], ["Al", 0.7913, 0.6308, 0.6375], ["O", 0.2669, 0.1733, 0.7116], ["O", 0.2451, 0.1121, 0.0549], ["Al", 0.059, 0.8942, 0.9055], ["O", 0.1116, 0.0433, 0.6058], ["O", 0.527, 0.8075, 0.5241], ["O", 0.9266, 0.5801, 0.5759], ["O", 0.9656, 0.8721, 0.3453], ["O", 0.1851, 0.5763, 0.0663], ["O", 0.4616, 0.16, 0.0187], ["O", 0.8546, 0.3452, 0.8694], ["Al", 0.8706, 0.9828, 0.3908], ["O", 0.0696, 0.3749, 0.2568], ["O", 0.3049, 0.3549, 0.1318], ["O", 0.8629, 0.3317, 0.6107], ["O", 0.9039, 0.1153, 0.7764], ["Ti", 0.3196, 0.6014, 0.7035], ["Ti", 0.1995, 0.3074, 0.6306], ["Ti", 0.9847, 0.9694, 0.6473], ["O", 0.6939, 0.4698, 0.9859], ["Ti", 0.5956, 0.4988, 0.1061], ["O", 0.4508, 0.528, 0.0616], ["O", 0.4147, 0.1624, 0.2559], ["O", 0.0848, 0.3757, 0.506], ["O", 0.3284, 0.6314, 0.2319], ["Ti", 0.2642, 0.6992, 0.944], ["O", 0.6402, 0.2174, 0.3634], ["Al", 0.9393, 0.4301, 0.5232], ["Ti", 0.8081, 0.6987, 0.1262], ["O", 0.9479, 0.9047, 0.8012], ["O", 0.2814, 0.5477, 0.8671], ["O", 0.6272, 0.0301, 0.2035], ["O", 0.6662, 0.649, 0.1224], ["Ti", 0.1632, 0.2463, 0.0907], ["Al", 0.9739, 0.7217, 0.3205], ["O", 0.2519, 0.6519, 0.5596], ["Ti", 0.9134, 0.2721, 0.7467], ["Ti", 0.8244, 0.5023, 0.9011], ["Al", 0.543, 0.6547, 0.542], ["O", 0.133, 0.0232, 0.861], ["O", 0.8218, 0.6797, 0.3068], ["O", 0.8696, 0.4542, 0.3855], ["Ti", 0.0779, 0.6677, 0.5706], ["Ti", 0.1391, 0.466, 0.8228], ["O", 0.304, 0.758, 0.791], ["Ti", 0.2404, 0.1308, 0.874], ["O", 0.5474, 0.9323, 0.019], ["O", 0.7389, 0.9411, 0.8964], ["O", 0.6905, 0.5996, 0.5159], ["Ti", 0.6736, 0.8823, 0.7564], ["Al", 0.674, 0.3238, 0.2652], ["O", 0.1121, 0.5808, 0.7195], ["O", 0.0347, 0.8108, 0.6014], ["Al", 0.3779, 0.7852, 0.2127], ["O", 0.8197, 0.3011, 0.2048], ["O", 0.6569, 0.9941, 0.6467], ["O", 0.2853, 0.0138, 0.4213], ["Al", 0.6249, 0.9303, 0.5143], ["Al", 0.9243, 0.4132, 0.2427], ["Ti", 0.4159, 0.0092, 0.0287], ["Al", 0.3954, 0.8973, 0.4681], ["Al", 0.8752, 0.1694, 0.141], ["Al", 0.5463, 0.1105, 0.3175], ["O", 0.7946, 0.1011, 0.0279], ["O", 0.7761, 0.5495, 0.765], ["O", 0.2717, 0.4548, 0.3664], ["O", 0.0143, 0.5051, 0.9212], ["Al", 0.7508, 0.5595, 0.3761], ["O", 0.528, 0.8389, 0.781], ["O", 0.8969, 0.058, 0.2526], ["Ti", 0.0299, 0.6171, 0.0454], ["O", 0.7306, 0.9107, 0.4004], ["O", 0.8679, 0.6628, 0.9796], ["O", 0.5645, 0.3345, 0.1536], ["O", 0.457, 0.5873, 0.4354], ["Al", 0.4314, 0.2592, 0.1329], ["O", 0.8873, 0.019, 0.5354], ["O", 0.3573, 0.9983, 0.871], ["O", 0.5315, 0.7886, 0.2502], ["O", 0.971, 0.956, 0.0186], ["Ti", 0.6506, 0.8806, 0.2573], ["O", 0.188, 0.1941, 0.2654], ["O", 0.4687, 0.6085, 0.6708], ["Ti", 0.27, 0.0553, 0.2681], ["O", 0.3662, 0.947, 0.1837], ["O", 0.5177, 0.9964, 0.419], ["O", 0.0709, 0.3325, 0.7374], ["O", 0.077, 0.6509, 0.4066], ["O", 0.3321, 0.7908, 0.3716], ["O", 0.2785, 0.4301, 0.6818]]}, "structure_after_r2scan": {"lattice_angstrom": [[11.426, 0.157, 0.051], [0.157, 11.175, 0.249], [0.051, 0.249, 11.289]], "sites_fractional": [["O", 0.6611, 0.4792, 0.2762], ["O", 0.1878, 0.2907, 0.9142], ["O", 0.2508, 0.231, 0.4916], ["O", 0.1483, 0.9582, 0.2142], ["O", 0.1136, 0.746, 0.9483], ["Al", 0.8707, 0.0238, 0.9007], ["O", 0.7392, 0.7938, 0.63], ["O", 0.0006, 0.745, 0.1688], ["O", 0.3548, 0.9463, 0.6216], ["Ti", 0.0068, 0.9239, 0.1853], ["O", 0.3457, 0.785, 0.0476], ["Al", 0.3059, 0.5042, 0.1677], ["O", 0.0134, 0.2193, 0.0797], ["O", 0.9171, 0.5355, 0.1446], ["Al", 0.6891, 0.9924, 0.0481], ["O", 0.7627, 0.868, 0.1422], ["Al", 0.3935, 0.8827, 0.7637], ["Ti", 0.2954, 0.6305, 0.3989], ["Al", 0.2586, 0.0761, 0.5707], ["Ti", 0.1782, 0.3319, 0.3596], ["Al", 0.7865, 0.6442, 0.6216], ["O", 0.2646, 0.1701, 0.7062], ["O", 0.2424, 0.1077, 0.0415], ["Al", 0.0543, 0.885, 0.9023], ["O", 0.109, 0.0527, 0.5954], ["O", 0.5233, 0.7913, 0.5303], ["O", 0.9231, 0.5936, 0.5607], ["O", 0.9713, 0.8639, 0.3495], ["O", 0.1847, 0.5695, 0.0783], ["O", 0.4666, 0.1557, 0.0202], ["O", 0.8522, 0.3599, 0.87], ["Al", 0.8723, 0.9763, 0.39], ["O", 0.0628, 0.3746, 0.2574], ["O", 0.3052, 0.349, 0.1183], ["O", 0.8612, 0.3455, 0.6108], ["O", 0.9076, 0.1207, 0.7754], ["Ti", 0.3185, 0.5956, 0.7105], ["Ti", 0.1951, 0.3117, 0.6248], ["Ti", 0.9843, 0.9792, 0.6482], ["O", 0.6817, 0.4862, 0.9762], ["Ti", 0.5899, 0.5082, 0.1065], ["O", 0.4392, 0.5399, 0.084], ["O", 0.4153, 0.1649, 0.26], ["O", 0.0891, 0.3863, 0.499], ["O", 0.3124, 0.65, 0.2341], ["Ti", 0.2715, 0.6898, 0.9572], ["O", 0.6363, 0.217, 0.3702], ["Al", 0.9423, 0.4395, 0.5185], ["Ti", 0.8104, 0.7024, 0.128], ["O", 0.9387, 0.903, 0.8034], ["O", 0.2783, 0.5358, 0.8721], ["O", 0.6282, 0.0394, 0.2031], ["O", 0.6699, 0.6531, 0.1218], ["Ti", 0.167, 0.2468, 0.0794], ["Al", 0.979, 0.7111, 0.3267], ["O", 0.2531, 0.6644, 0.569], ["Ti", 0.9105, 0.2831, 0.7487], ["Ti", 0.8192, 0.5191, 0.9026], ["Al", 0.5303, 0.6341, 0.5408], ["O", 0.1378, 0.0052, 0.846], ["O", 0.8265, 0.6755, 0.309], ["O", 0.8659, 0.4488, 0.3834], ["Ti", 0.0816, 0.6713, 0.5818], ["Ti", 0.1417, 0.4521, 0.8347], ["O", 0.3111, 0.7504, 0.8011], ["Ti", 0.2383, 0.1172, 0.8654], ["O", 0.5535, 0.9249, 0.0278], ["O", 0.733, 0.9544, 0.896], ["O", 0.6829, 0.5927, 0.5129], ["Ti", 0.674, 0.8868, 0.7593], ["Al", 0.6715, 0.3216, 0.2647], ["O", 0.1076, 0.5792, 0.7214], ["O", 0.0374, 0.8181, 0.6094], ["Al", 0.3813, 0.79, 0.2136], ["O", 0.8168, 0.298, 0.2037], ["O", 0.6374, 0.9944, 0.6467], ["O", 0.2943, 0.0157, 0.4255], ["Al", 0.6412, 0.8968, 0.5267], ["Al", 0.9173, 0.4087, 0.2407], ["Ti", 0.4214, 0.0042, 0.0269], ["Al", 0.4038, 0.8932, 0.4748], ["Al", 0.8796, 0.1703, 0.1361], ["Al", 0.5473, 0.1098, 0.324], ["O", 0.7975, 0.1062, 0.0259], ["O", 0.7807, 0.5827, 0.7645], ["O", 0.2729, 0.4549, 0.3251], ["O", 0.0185, 0.5009, 0.9282], ["Al", 0.7461, 0.5561, 0.3733], ["O", 0.5358, 0.8303, 0.7924], ["O", 0.9047, 0.0547, 0.2499], ["Ti", 0.032, 0.6133, 0.0472], ["O", 0.7379, 0.8987, 0.4002], ["O", 0.8716, 0.6743, 0.9778], ["O", 0.5658, 0.3363, 0.1493], ["O", 0.4359, 0.5751, 0.4404], ["Al", 0.4361, 0.2586, 0.1292], ["O", 0.8841, 0.0204, 0.5331], ["O", 0.3643, 0.9989, 0.866], ["O", 0.5335, 0.7808, 0.2552], ["O", 0.9763, 0.9551, 0.0186], ["Ti", 0.6438, 0.8836, 0.2644], ["O", 0.1871, 0.1933, 0.2579], ["O", 0.468, 0.5903, 0.6789], ["Ti", 0.2747, 0.055, 0.2711], ["O", 0.3747, 0.952, 0.186], ["O", 0.5304, 0.9785, 0.4148], ["O", 0.0668, 0.3346, 0.7317], ["O", 0.0957, 0.6472, 0.4099], ["O", 0.3342, 0.796, 0.3768], ["O", 0.277, 0.4271, 0.6791]]}, "run_times": ["r²SCAN and HSE06 on the channel's crystal in our DFT code (8 atoms): 26 s on 16 vCPUs (Intel Xeon).", "melt, quench and vibrations of the glass with PET-MAD, 6 runs (110 atoms): 818 to 1,363 s each on 4 vCPUs (Intel Xeon).", "r²SCAN relaxation of the glass in our DFT code, 6 runs (110 atoms): 114 to 442 s each on 16 vCPUs (AMD EPYC, Intel Xeon).", "levels of the glass in our DFT code, once with HSE06 and twice with dielectric-dependent PBE0, 6 runs (110 atoms): 258 to 387 s each on 16 vCPUs (AMD EPYC, Intel Xeon).", "melt and quench of the insulator on the channel with PET-MAD, 10 runs (225 atoms): 564 to 2,998 s each on 16 vCPUs (AMD EPYC, Intel Xeon).", "r²SCAN relaxation of the stack in our DFT code, 10 runs (225 atoms): 128 to 226 s each on 16 vCPUs (AMD EPYC, Intel Xeon)."]}